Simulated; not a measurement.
{"formula": "SmFeO3", "space_group": "Pnma", "property": "infrared spectrum", "method": {"name": "r²SCAN+U (U = 2.5 eV on Fe), from the harmonic vibrations at Γ and the Born charges, with those charges from Berry phases, and with the electronic permittivity in HSE06", "program": "our DFT code", "known_error": "In our tests of r²SCAN on 200 measured infrared and Raman lines of 41 crystals, half of the frequencies were within 1.6% and nine in ten within 7%, soft ones worst, but no intensity was compared with a measurement; none of those tests used our PAW files with 4f in the core or was on a magnet."}, "notes": ["In our tests HSE06's electronic permittivity was 5% below the measured one in MnO, and 7 to 25% below PBEsol+U's in four oxides.", "By symmetry, the optical modes are 7Ag + 5B1g + 7B2g + 5B3g, seen in Raman spectra alone; 9B1u + 7B2u + 9B3u, seen in infrared spectra alone; and 8Au, seen in neither.", "Only a few kinds of bond are examined in naming a mode's motion, so it may also stretch others.", "The lines are at their harmonic, transverse frequencies. Stability away from Γ wasn't calculated. Intensities are areas, averaged over directions and for a mole of the formula as it's written. A relative one has the largest as 100, and is null where symmetry forbids the line. Brackets give the direction of the field that is absorbed. Only the main shares of the kinetic energy are given.", "The remaining notes are on the crystal's structure and ground state.", "Sm is calculated as trivalent, with its 4f electrons held in the core, so their moment and levels are left out. Its PAW file is pslibrary's, regenerated with an added f projector that was set by agreement with VASP.", "Sm's empty 4f level may really lie below the conduction band, and narrow the gap.", "In our tests on oxides, the gap in r²SCAN with a U missed measured ones by 0.5 eV on average, and was about as often too wide as too narrow.", "r²SCAN+U can choose the wrong magnetic order, or give one to a crystal that really has none."], "caution": "The crystal's structure or ground state is in some doubt; see the notes after the results.", "values": {"infrared_active_lines": 25, "strongest_line_cm-1": 307, "its_intensity_km_per_mol": 828, "total_intensity_km_per_mol": 5138, "highest_polar_longitudinal_frequency_cm-1": 653, "lines": [{"frequency_cm-1": 89, "symmetry": "Au", "relative_intensity": null, "raman_active": false, "kinetic_energy": "Sm 85%"}, {"frequency_cm-1": 107, "symmetry": "B3u (∥ a)", "relative_intensity": 0, "raman_active": false, "kinetic_energy": "Sm 80%, Fe 17%"}, {"frequency_cm-1": 111, "symmetry": "Ag", "relative_intensity": null, "raman_active": true, "kinetic_energy": "Sm 96%"}, {"frequency_cm-1": 111, "symmetry": "B2g", "relative_intensity": null, "raman_active": true, "kinetic_energy": "Sm 98%"}, {"frequency_cm-1": 115, "symmetry": "B1u (∥ c)", "relative_intensity": 0, "raman_active": false, "kinetic_energy": "Sm 79%, Fe 18%"}, {"frequency_cm-1": 136, "symmetry": "B3g", "relative_intensity": null, "raman_active": true, "kinetic_energy": "Sm 97%"}, {"frequency_cm-1": 141, "symmetry": "Ag", "relative_intensity": null, "raman_active": true, "kinetic_energy": "Sm 89%"}, {"frequency_cm-1": 156, "symmetry": "B1g", "relative_intensity": null, "raman_active": true, "kinetic_energy": "Sm 88%"}, {"frequency_cm-1": 161, "symmetry": "B2g", "relative_intensity": null, "raman_active": true, "kinetic_energy": "Sm 98%"}, {"frequency_cm-1": 167, "symmetry": "B2u (∥ b)", "relative_intensity": 3, "raman_active": false, "kinetic_energy": "Fe 74%, Sm 18%"}, {"frequency_cm-1": 168, "symmetry": "Au", "relative_intensity": null, "raman_active": false, "kinetic_energy": "Fe 61%, O 28%"}, {"frequency_cm-1": 172, "symmetry": "B2u (∥ b)", "relative_intensity": 26, "raman_active": false, "kinetic_energy": "O 48%, Fe 34%, Sm 18%"}, {"frequency_cm-1": 177, "symmetry": "B1u (∥ c)", "relative_intensity": 26, "raman_active": false, "kinetic_energy": "Sm 37%, O 32%, Fe 32%"}, {"frequency_cm-1": 193, "symmetry": "B3u (∥ a)", "relative_intensity": 6, "raman_active": false, "kinetic_energy": "Fe 51%, Sm 37%"}, {"frequency_cm-1": 203, "symmetry": "Au", "relative_intensity": null, "raman_active": false, "kinetic_energy": "Fe 94%"}, {"frequency_cm-1": 236, "symmetry": "B1g", "relative_intensity": null, "raman_active": true, "kinetic_energy": "O 95%"}, {"frequency_cm-1": 242, "symmetry": "B3u (∥ a)", "relative_intensity": 46, "raman_active": false, "kinetic_energy": "Fe 50%, O 49%"}, {"frequency_cm-1": 248, "symmetry": "Ag", "relative_intensity": null, "raman_active": true, "kinetic_energy": "O 88%"}, {"frequency_cm-1": 252, "symmetry": "Au", "relative_intensity": null, "raman_active": false, "kinetic_energy": "O 65%, Fe 35%"}, {"frequency_cm-1": 256, "symmetry": "B1u (∥ c)", "relative_intensity": 75, "raman_active": false, "kinetic_energy": "Fe 63%, O 34%"}, {"frequency_cm-1": 274, "symmetry": "B2u (∥ b)", "relative_intensity": 57, "raman_active": false, "kinetic_energy": "Fe 66%, O 34%"}, {"frequency_cm-1": 282, "symmetry": "B2g", "relative_intensity": null, "raman_active": true, "kinetic_energy": "O 99%"}, {"frequency_cm-1": 284, "symmetry": "B1u (∥ c)", "relative_intensity": 22, "raman_active": false, "kinetic_energy": "Fe 56%, O 37%"}, {"frequency_cm-1": 293, "symmetry": "B3u (∥ a)", "relative_intensity": 25, "raman_active": false, "kinetic_energy": "O 65%, Fe 26%"}, {"frequency_cm-1": 307, "symmetry": "B2u (∥ b)", "relative_intensity": 5, "raman_active": false, "kinetic_energy": "Fe 83%"}, {"frequency_cm-1": 307, "symmetry": "B3u (∥ a)", "relative_intensity": 100, "raman_active": false, "kinetic_energy": "Fe 60%, O 37%", "motion": "stretches Fe–O"}, {"frequency_cm-1": 308, "symmetry": "Au", "relative_intensity": null, "raman_active": false, "kinetic_energy": "Fe 78%, O 21%"}, {"frequency_cm-1": 322, "symmetry": "B3g", "relative_intensity": null, "raman_active": true, "kinetic_energy": "O 97%"}, {"frequency_cm-1": 324, "symmetry": "B1u (∥ c)", "relative_intensity": 0, "raman_active": false, "kinetic_energy": "O 69%, Fe 27%"}, {"frequency_cm-1": 324, "symmetry": "Ag", "relative_intensity": null, "raman_active": true, "kinetic_energy": "O 100%"}, {"frequency_cm-1": 335, "symmetry": "B3u (∥ a)", "relative_intensity": 0, "raman_active": false, "kinetic_energy": "O 51%, Fe 40%"}, {"frequency_cm-1": 343, "symmetry": "B2u (∥ b)", "relative_intensity": 78, "raman_active": false, "kinetic_energy": "O 83%, Fe 16%", "motion": "stretches Fe–O"}, {"frequency_cm-1": 349, "symmetry": "B1u (∥ c)", "relative_intensity": 17, "raman_active": false, "kinetic_energy": "Fe 62%, O 31%", "motion": "stretches Fe–O"}, {"frequency_cm-1": 350, "symmetry": "Au", "relative_intensity": null, "raman_active": false, "kinetic_energy": "O 81%, Fe 17%", "motion": "stretches Fe–O"}, {"frequency_cm-1": 353, "symmetry": "B2g", "relative_intensity": null, "raman_active": true, "kinetic_energy": "O 98%"}, {"frequency_cm-1": 355, "symmetry": "B1g", "relative_intensity": null, "raman_active": true, "kinetic_energy": "O 95%"}, {"frequency_cm-1": 386, "symmetry": "B1u (∥ c)", "relative_intensity": 55, "raman_active": false, "kinetic_energy": "O 81%, Fe 17%"}, {"frequency_cm-1": 387, "symmetry": "Ag", "relative_intensity": null, "raman_active": true, "kinetic_energy": "O 98%"}, {"frequency_cm-1": 417, "symmetry": "Ag", "relative_intensity": null, "raman_active": true, "kinetic_energy": "O 100%", "motion": "stretches Fe–O"}, {"frequency_cm-1": 420, "symmetry": "B3u (∥ a)", "relative_intensity": 17, "raman_active": false, "kinetic_energy": "O 85%"}, {"frequency_cm-1": 424, "symmetry": "B1g", "relative_intensity": null, "raman_active": true, "kinetic_energy": "O 100%", "motion": "stretches Fe–O"}, {"frequency_cm-1": 425, "symmetry": "B3g", "relative_intensity": null, "raman_active": true, "kinetic_energy": "O 100%", "motion": "stretches Fe–O"}, {"frequency_cm-1": 457, "symmetry": "B3g", "relative_intensity": null, "raman_active": true, "kinetic_energy": "O 100%"}, {"frequency_cm-1": 468, "symmetry": "B2g", "relative_intensity": null, "raman_active": true, "kinetic_energy": "O 99%"}, {"frequency_cm-1": 475, "symmetry": "Ag", "relative_intensity": null, "raman_active": true, "kinetic_energy": "O 100%"}, {"frequency_cm-1": 479, "symmetry": "B1u (∥ c)", "relative_intensity": 2, "raman_active": false, "kinetic_energy": "O 97%"}, {"frequency_cm-1": 495, "symmetry": "Au", "relative_intensity": null, "raman_active": false, "kinetic_energy": "O 95%", "motion": "stretches Fe–O"}, {"frequency_cm-1": 496, "symmetry": "B2u (∥ b)", "relative_intensity": 1, "raman_active": false, "kinetic_energy": "O 97%", "motion": "stretches Fe–O"}, {"frequency_cm-1": 516, "symmetry": "B3u (∥ a)", "relative_intensity": 20, "raman_active": false, "kinetic_energy": "O 95%", "motion": "stretches Fe–O"}, {"frequency_cm-1": 519, "symmetry": "Au", "relative_intensity": null, "raman_active": false, "kinetic_energy": "O 98%", "motion": "stretches Fe–O"}, {"frequency_cm-1": 523, "symmetry": "B2g", "relative_intensity": null, "raman_active": true, "kinetic_energy": "O 100%"}, {"frequency_cm-1": 529, "symmetry": "B3u (∥ a)", "relative_intensity": 0, "raman_active": false, "kinetic_energy": "O 84%"}, {"frequency_cm-1": 533, "symmetry": "B2u (∥ b)", "relative_intensity": 27, "raman_active": false, "kinetic_energy": "O 97%", "motion": "stretches Fe–O"}, {"frequency_cm-1": 545, "symmetry": "B1u (∥ c)", "relative_intensity": 11, "raman_active": false, "kinetic_energy": "O 98%", "motion": "stretches Fe–O"}, {"frequency_cm-1": 605, "symmetry": "B1g", "relative_intensity": null, "raman_active": true, "kinetic_energy": "O 98%", "motion": "stretches Fe–O"}, {"frequency_cm-1": 625, "symmetry": "B2g", "relative_intensity": null, "raman_active": true, "kinetic_energy": "O 100%", "motion": "stretches Fe–O"}, {"frequency_cm-1": 655, "symmetry": "B3g", "relative_intensity": null, "raman_active": true, "kinetic_energy": "O 100%", "motion": "stretches Fe–O"}]}, "structure": {"cell": {"a": 5.626, "b": 7.716, "c": 5.384}, "sites": [["Sm", "4c", 0.061, 0.25, 0.5157], ["Fe", "4a", 0, 0, 0], ["O", "4c", 0.4697, 0.25, 0.4024], ["O", "8d", 0.2012, 0.5512, 0.3]], "relaxed_in": "r²SCAN+U (U = 2.5 eV on Fe)", "starting_structure": "a measured one from the Crystallography Open Database"}, "ground_state": {"method": "r²SCAN+U", "program": "our DFT code", "energy_above_hull_meV_per_atom": 0, "magnetic_order_without_4f_moments": "antiferromagnetic"}, "notes_on_the_results": {"notes": ["The Born charges, as means over directions and each element's atoms, are 3.97 for Sm, 3.98 for Fe and −2.65 for O. A line's dipole needn't follow from the mean Born charges, since their principal values run from −3.37 to −1.98 for O.", "The remaining notes are on the crystal's structure and ground state.", "Learned potentials relaxed some other structures of this formula and put them higher, and DFT didn't calculate them, so one may still be lower."]}, "run_times": {"this_property": ["Our DFT code, r²SCAN+U finite-difference Γ-point phonons with their ground state (20 atoms, 72 k-points, spin-polarised): 15 min on 16 vCPUs (Intel Xeon).", "Our DFT code, r²SCAN+U single point with Berry-phase polarisation, 18 runs (20 atoms, 120 k-points, spin-polarised): 14 to 52 s each on 16 vCPUs (Intel Xeon), summing to 10 min.", "Our DFT code, HSE06 single point (20 atoms, 24 k-points, spin-polarised): 2.9 min on 16 vCPUs (Intel Xeon).", "Our DFT code, HSE06 DFPT permittivity and Born charges with their ground state (20 atoms, 24 k-points, spin-polarised): 10 min on 32 vCPUs (Intel Xeon).", "Together these used 13 vCPU-hours."]}}